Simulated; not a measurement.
{"formula": "BaSnSi3O9", "space_group": "P-6c2", "property": "point defect", "of": {"defect": "interstitial H"}, "method": {"name": "HSE06 supercell at one k-point, with the atoms held where r²SCAN left them after a search in PBEsol, and corrected for its size", "program": "VASP 6.6.1, with our DFT code for the band gap and the permittivities, and pydefect 0.10.1 for the correction", "known_error": "Hydrogen's levels were 0.09 eV from measured ones on average in eight semiconductors, though in wide gaps it came out deep where a shallow state is also seen."}, "notes": ["Charges from +1 to −1 were calculated, in a supercell of 84 atoms whose images lie 9.9 Å apart. There, at one mean-value k-point, away from Γ, VASP relaxed twelve defect structures with PBEsol, and then, with r²SCAN, the best at each charge that the defect held. A relaxation stops, often at its first step in the second functional, once it is predicted to gain under 4 meV more in the first or 8 meV in the second, and that gain is counted. One that runs out of steps may have up to 50 meV left. The size correction (after Kumagai and Oba) uses a static permittivity of 7.2 to 8.1 by axis.", "VASP then ran HSE06 on four of the defect's structures and on the perfect cell, with the atoms held. Those are the states that were stable in r²SCAN or might become so, and the hybrid hasn't tested any other charge. The valence-band top is the perfect cell's highest level, moved by r²SCAN's step from its k-point to the true top, and the gap of 5.8 eV is HSE06's by our DFT code. These values leave out spin–orbit coupling, which hardly changes the ground state's gap.", "Only its likeliest places were calculated, so a lower one may have been missed. Only the nearest neighbours are listed, so longer bonds may be left out.", "The remaining notes are on the crystal's structure and ground state.", "The gap in r²SCAN is typically 20 to 30% too narrow, by our tests."], "caution": "Some of these results are doubtful; see the notes after them.", "structure": {"cell": {"a": 6.753, "c": 9.888}, "sites": [["Ba", "2a", 0, 0, 0], ["Sn", "2c", "1/3", "2/3", 0], ["Si", "6k", 0.4479, 0.0503, 0.25], ["O", "6k", 0.4173, 0.2774, 0.25], ["O", "12l", 0.0873, 0.41, 0.1144]], "relaxed_in": "r²SCAN", "starting_structure": "a measured one from the Crystallography Open Database"}, "values": {"host_band_gap_eV": 5.8, "stable_charges": [1, -1], "transition_levels": [{"charges": "+1/-1", "above_valence_band_eV": 4.3, "below_conduction_band_eV": 1.5}]}, "ground_state": {"method": "r²SCAN", "program": "our DFT code", "energy_above_hull_meV_per_atom": 0, "magnetic_order": "none"}, "notes_on_the_results": {"notes": ["As the Fermi level rises through the gap, the defect's charge goes from +1 to −1. (+1/−1) lies 4.30 eV above the valence-band top and 1.50 eV below the conduction-band bottom. It takes more than one electron at once (negative U), and there the charge 0 lies 0.81 eV higher.", "Counting from the valence-band top, the study from r²SCAN's energies, in the same gap, has (+1/−1) at 4.24 eV.", "At a charge of +1, it has 1 O at 1.03 Å. At a charge of −1, it has 2 Ba at 2.36 Å, 3 O at 2.57 Å and 3 Si at 2.84 Å.", "HSE06 often makes so wide a gap too narrow, by a few tenths of an eV or, in the widest, by over 2 eV, so levels may lie further from one edge or both than is given, and one just inside the true gap may be missed."]}, "run_times": {"this_property": ["Our DFT code, r²SCAN single point (28 atoms, 48 k-points): 6 s on 16 vCPUs (AMD EPYC).", "Our DFT code, HSE06 single point with band energies (28 atoms, 18 k-points, bands at 1 k-point): 85 s on 16 vCPUs (AMD EPYC).", "Our DFT code, r²SCAN single point with band energies (28 atoms, 75 k-points, bands at 4 k-points): 21 s on 4 vCPUs (AMD EPYC).", "Our DFT code, r²SCAN DFPT Γ-point phonons, permittivity and Born charges with their ground state (28 atoms, 48 k-points, further k-points of its own for the field's response): 3.0 min on 4 vCPUs (AMD EPYC 9R45).", "pydefect, finite-size charge corrections, 18 runs: 2 to 4 s each on 4 vCPUs, summing to 53 s.", "Its runs, timed or not, include those on the perfect crystal, and the semilocal search for the defect's structures."]}}